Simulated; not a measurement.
{"formula": "CsKNa2Li12Si4O16", "space_group": "I4/m", "property": "elastic stiffness", "method": {"name": "r²SCAN, from the stresses under strains of about 1% with the atoms relaxed, at 0 K", "program": "dft", "known_error": "In our tests of r²SCAN on semiconductors and insulators without moments, the bulk modulus was typically 6% from the measured one (167 crystals), and the shear modulus 4%, mostly too high (57)."}, "notes": ["The constants are the independent ones, in Voigt's notation, with x along a and y in the plane of a and b.", "The first three moduli are a polycrystal's, as Hill's means of Reuss's and Voigt's bounds, and they give the sound speeds and the Debye temperature. The hydrostatic bulk modulus is a single crystal's, in the limit of zero pressure. The minimum conductivity is Cahill's estimate of what vibrations alone would carry in the same solid fully disordered, at high temperature, and isn't the crystal's.", "An elastically stable crystal can still have unstable vibrations.", "The remaining notes are on the crystal's structure and ground state.", "The gap in r²SCAN is typically 20 to 30% too narrow, by our tests."], "structure": {"cell": {"a": 10.995, "c": 6.363}, "sites": [["Cs", "2a", 0, 0, 0], ["K", "2b", 0, 0, 0.5], ["Na", "4d", 0, 0.5, 0.25], ["Li", "8h", 0.0747, 0.289, 0], ["Li", "16i", 0.1135, 0.7572, 0.2585], ["Si", "8h", 0.2142, 0.5789, 0], ["O", "8h", 0.0979, 0.6716, 0], ["O", "8h", 0.1626, 0.4383, 0], ["O", "16i", 0.0956, 0.2058, 0.2846]], "relaxed_in": "r²SCAN", "starting_structure": "a calculated one from the Materials Project"}, "values": {"bulk_modulus_GPa": 72.7, "shear_modulus_GPa": 43.1, "young_modulus_GPa": 108, "poisson_ratio": 0.25, "elastically_stable": true, "elastic_constants_GPa": {"C11": 117, "C12": 40.8, "C13": 50.5, "C33": 142, "C44": 46.2, "C66": 48.1, "C16": -7.1}, "density_g_per_cm3": 2.89, "hydrostatic_bulk_modulus_GPa": 72.1, "bulk_modulus_bounds_GPa": [72.1, 73.2], "shear_modulus_bounds_GPa": [42.6, 43.7], "universal_anisotropy_index": 0.14, "bulk_over_shear_modulus": 1.68, "young_moduli_along_x_y_z_GPa": [91.9, 91.9, 109], "linear_compressibilities_along_x_y_z_per_TPa": [5.29, 5.29, 3.28], "longitudinal_sound_speed_km_per_s": 6.71, "transverse_sound_speed_km_per_s": 3.86, "mean_sound_speed_km_per_s": 4.29, "debye_temperature_K": 580, "minimum_lattice_thermal_conductivity_W_per_m_K": 1.7}, "ground_state": {"method": "r²SCAN", "program": "dft", "energy_above_hull_meV_per_atom": 0, "magnetic_order": "none"}, "run_times": {"this_property": ["r²SCAN relaxation in a fixed cell for the elastic constants, 5 runs (36 atoms, 45 k-points): from 14 s (4 steps) to 27 s (5 steps) on 16 vCPUs (AMD EPYC), summing to 1.8 min."]}}